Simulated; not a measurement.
{"formula": "CaAg3Au2", "space_group": "C2/m", "property": "Mössbauer parameters", "of": {"nucleus": "197Au"}, "method": {"name": "r²SCAN", "program": "dft", "known_error": "Those of linear gold(I) were 11 to 38% too small, and those of square-planar gold(III) up to 1.9 mm/s off, most of all where the measured one is near zero."}, "notes": ["Spin–orbit coupling is left out, which can move the gradients at and beside Au. In our tests it moved some heavy elements' by next to nothing, and Bi's in Bi₂Se₃ by over half.", "The line was fitted to shifts from −1.47 to +2.45 mm/s, so one outside that range may be further off."], "values": {"sites": {"Au1": {"isomer_shift_mm_per_s": null, "quadrupole_splitting_mm_per_s": 1.43, "Vzz_1e21_V_per_m2": 13.4, "asymmetry": 0.14, "Vzz_axis": "at 87° to its shortest bond (to Ag)"}, "Au2": {"isomer_shift_mm_per_s": null, "quadrupole_splitting_mm_per_s": 2.07, "Vzz_1e21_V_per_m2": 18.4, "asymmetry": 0.64, "Vzz_axis": "along b"}}}, "structure": {"cell": {"a": 13.978, "b": 4.485, "c": 9.037, "beta": 122.14}, "sites": [["Ca", "4i", 0.1346, 0, 0.0096], ["Ag", "4i", 0.0584, 0, 0.3862], ["Ag", "4i", 0.2837, 0, 0.4463], ["Ag", "4i", 0.4221, 0, 0.3071], ["Au", "4i", 0.2111, 0, 0.7499], ["Au", "4i", 0.4339, 0, 0.8187]], "relaxed_in": "r²SCAN", "starting_structure": "a calculated one from the Alexandria database"}, "ground_state": {"method": "r²SCAN", "program": "dft", "energy_above_hull_meV_per_atom": 61, "magnetic_order": "none"}, "notes_on_the_results": {"notes": ["The parameters are for atoms at rest. Velocities are for the γ ray of 77.3 keV. The splitting has the sign of eQVzz, for the ground level's tabulated quadrupole moment Q of +547 mb (Stone, IAEA, INDC(NDS)-0833, 2021). A site's number counts its element's sites in the structure's order.", "At Au1 the isomer shift comes out as +4.38 mm/s.", "At Au2 the isomer shift comes out as +3.21 mm/s.", "By Löwdin's projections in the DFT code, Au1's d orbitals hold 9.76 electrons, and dxy + dx²−y² − (dxz + dyz)/2 − dz² is −0.01, with z along the axis of Vzz; Au2's d orbitals hold 9.75 electrons, and dxy + dx²−y² − (dxz + dyz)/2 − dz² is −0.01, with z along the axis of Vzz. These counts move charge from anions to cations, so they compare only between sites with like neighbours, and to about 0.03 electron. A positive imbalance makes Vzz more positive, but uneven p orbitals, which aren't counted, often outweigh it.", "The isomer shift is against a source in Pt, from the density at the nucleus by a straight line that is fitted to the measured shifts of 12 sites. It misses those by nearly a fifth of their range, so the shift isn't given as a value."]}, "run_times": {"this_property": ["r²SCAN single point with electric field gradients (12 atoms, 756 k-points): 24 s on 16 vCPUs (AMD EPYC).", "r²SCAN single point with electric field gradients on a coarser k-mesh as a check (12 atoms, 432 k-points): 97 s on 4 vCPUs (Intel Xeon).", "r²SCAN single point (12 atoms, 400 k-points): 48 s on 16 vCPUs (Intel Xeon).", "Together these used 26 vCPU-minutes."]}}